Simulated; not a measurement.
{"formula": "Nb2Au", "space_group": "I4/mmm", "property": "electric field gradients and quadrupole couplings", "method": {"name": "r²SCAN", "program": "dft", "known_error": "These runs use's own PAW data, which differ from the ground state's."}, "notes": ["The gradients are for atoms at rest. Vzz is the tensor's principal value of largest size. A coupling is the size of eQVzz/h, for the isotope's tabulated quadrupole moment Q (Stone, IAEA, INDC(NDS)-0833, 2021).", "Spin–orbit coupling is left out, which can move the gradients at and beside Au. In our tests it moved some heavy elements' by next to nothing, and Bi's in Bi₂Se₃ by over half."], "caution": "Some of these results are doubtful; see the notes after them.", "values": {"sites": {"Nb": {"Vzz_1e21_V_per_m2": -1.9, "asymmetry": 0.0, "isotope": "93Nb", "quadrupole_coupling_size_MHz": 14.7, "highest_NQR_line_MHz": 2.45}, "Au": {"Vzz_1e21_V_per_m2": -21.7, "asymmetry": 0.0, "Vzz_axis": "along c", "isotope": "197Au", "quadrupole_coupling_size_MHz": 286, "highest_NQR_line_MHz": 143}}}, "structure": {"cell": {"a": 2.806, "c": 13.444}, "sites": [["Nb", "4e", 0, 0, 0.3356], ["Au", "2a", 0, 0, 0]], "relaxed_in": "r²SCAN", "starting_structure": "a calculated one from the Alexandria database"}, "ground_state": {"method": "r²SCAN", "program": "dft", "energy_above_hull_meV_per_atom": 22, "magnetic_order": "none"}, "notes_on_the_results": {"notes": ["By Löwdin's projections in the DFT code, Au's d orbitals hold 9.56 electrons, and dxy + dx²−y² − (dxz + dyz)/2 − dz² is +0.03, with z along the axis of Vzz. These counts move charge from anions to cations, so they compare only between sites with like neighbours, and to about 0.03 electron. A positive imbalance makes Vzz more positive, but uneven p orbitals, which aren't counted, often outweigh it.", "The gradient at Au is less sure than the known error says. Those of linear gold(I) were 11 to 38% too small, and those of square-planar gold(III) up to 1.9 mm/s off, most of all where the measured one is near zero.", "At Nb, a coarser mesh of k-points may change the gradient by up to a quarter, or by 0.04 × 10²¹ V/m² where it is small.", "The remaining notes are on the crystal's structure and ground state.", "Another structure of this formula, one from Alexandria in space group Fmmm, lies 13 meV per atom below the crystal."]}, "run_times": {"this_property": ["r²SCAN single point with electric field gradients (3 atoms, 18,816 k-points): 78 s on 4 vCPUs (Intel Xeon).", "r²SCAN single point with electric field gradients on a coarser k-mesh as a check (3 atoms, 7,776 k-points): 43 s on 4 vCPUs (Intel Xeon).", "r²SCAN single point (3 atoms, 4,608 k-points): 28 s on 4 vCPUs (Intel Xeon).", "Together these used 9.9 vCPU-minutes."]}}